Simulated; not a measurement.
{"property": "formation energy and charge levels of a defect in a 2D semiconductor or insulator", "host": "monolayer InSe (GaSe type)", "formula": "InSe", "defect": "vanadium (V) on a site of In", "symbol": "V_In", "series": ["Atoms on a site of In, in monolayer InSe, with what is put in changing", "Monolayers with V on the site of a cation, with the host changing"], "method": "Plane-wave PAW DFT in our DFT code, on a free-standing monolayer that repeats only in its plane, with no symmetry and no vibrations. r²SCAN+rVV10 made 76 rough relaxations in a cell of 36 sites at one k-point, from different sites, remade bonds, random moves and net spins, and from the lowest neutral shapes among 120 relaxations in the learned potential PET-MAD and in another. r²SCAN+rVV10 relaxed the lowest few at each charge in the main cell of 144 sites at Γ, and HSE06, which has no dispersion here, relaxed the lowest few of those, and each charge's shape at the next. r²SCAN+rVV10 also tried HSE06's lowest. rev-vdW-DF2 relaxed only r²SCAN+rVV10's lowest, or failing that HSE06's. Each of these three functionals has its own lattice, which is held. Forces were brought under 0.025 eV/Å. The charges from −2 to +2 were tried. The screened hybrid is a single point on HSE06's structure. It is r²SCAN with a share of exact exchange that follows the sheet's calculated screening, from 14% at short range to 100% at long range. Spin–orbit coupling is only in the values that name it, which are single points with any moment along the normal. Each listed charge's lowest state in the main cell was tested by our DFT code's search for lower electronic states. A charged cell is corrected to a lone defect by our own form of the dielectric-slab correction (after Komsa and others, Phys. Rev. X 4, 031044), with r²SCAN+rVV10's static polarisabilities and the far atoms' potentials.", "lab_check_and_known_error": "This kind missed its lab check for levels, sites and ionisation energies, and passed it for the type of doping. The levels were measured by tunnelling in Mo and W dichalcogenides on substrates, while these sheets are free, and are themselves uncertain by 0.1 to 0.35 eV. With spin–orbit shifts added, HSE06's one-electron levels missed 21 measured depths by 0.30 eV on average (14% of the gap, against a mark of 10%), mostly by being shallower, and ordered 87% of clearly different pairs rightly. Its charge transition levels missed 12 by 0.29 eV (15%), the screened hybrid's by 0.27 (14%), and both ordered only 55% rightly. HSE06 had the measured type of doping in 24 of 26 cases, and the site, shape or spin in 10 of 14, some of them measured on thicker crystals, and two hosts' ionisation energies missed by 3% on average. Before doubtful measurements were set aside those were 25 of 29, 10 of 15 and, for three hosts, 6%. No formation energy was checked against a measurement. In r²SCAN+rVV10, and mostly in Mo and W dichalcogenides, a cell about twice as large moved formation energies and levels by 0.02 eV on average (under 1% of the mean energy or gap), though a shallow carrier's can move by 0.2. In that functional VASP repeated 49 formation energies to 0.02 eV on average (0.7% of their mean size), and 99 levels to under 0.01 eV (0.3% of the gap). In 59 cases from across this kind, a search with three times the starts found an HSE06 state that was over 0.1 eV lower (4% of a typical gap) at 10 of 195 charges, by up to 0.85 eV, though at none in a Mo or W dichalcogenide.", "definitions": "A defect counts as named while its guests stay near their sites and no other atom leaves its own by most of a bond. Other defects of the same atoms, such as swaps, weren't searched in full. Charge transition levels are thermodynamic, between the lowest shapes and spins found at each charge, and include the weakly screened energy of charging a sheet in vacuum. Of the band gaps, only the screened hybrid's and G₀W₀'s have that energy too, so a level just beyond another method's edge (a negative depth) can be inside a free sheet's gap. The screened hybrid's depths can be a few tenths of an eV too large, as its gap is mostly wider than G₀W₀'s and lacks spin–orbit coupling. A substrate or a dielectric would narrow the gap, and make donors and acceptors shallower. A carrier spreads over the cell if its mean weight on the outer half of the atoms is over 60% of that on all. A charge that is only such a carrier isn't counted, and a method that doesn't hold a charge has no value for its levels. A defect that is positive at mid-gap acts as a donor, and one that is negative as an acceptor, while a neutral one may still be a deep trap. There two charges are given where a level lies within 0.1 eV, and a neutral defect's spread carrier counts as given up. The screening length is 2π times the in-plane polarisability. One-electron levels are Kohn–Sham eigenvalues above that method's valence band, aligned by the far atoms with no charge correction. They're among the ten bands on either side of the last filled one, less those that spread over the cell. Without spin or spin–orbit coupling each holds two electrons. HSE06's solid reservoirs have r²SCAN+rVV10's cells, which are scaled to its own minimum unless they hold layers, chains or molecules. In a limit that is rich in one of the host's elements, the monolayer sets the other's, and no further compound is considered. A method in which the monolayer is unstable against its elements has no such limits. Heights count from the bent sheet, and nearest atoms are in Å from the defect's middle, with z along the normal. Moments are Hirshfeld's. A small v is a vacancy.", "notes": ["HSE06 suits metals poorly, so its formation energies that rest on metallic vanadium are less sure, though the levels don't rest on that. In HSE06, r²SCAN+rVV10 and rev-vdW-DF2 that metal has a cohesion of about 3.5, 4.9 and 5.6 eV an atom.", "V_In(+1) is counted, in r²SCAN+rVV10 and the runs that start from it, with a net spin of 1 μB and another shape. There: One V lies 0.38 Å outwards from a site of In, with 3 Se at 2.30 and 2.35 (×2) Å and 1 In at 2.79 Å.", "In HSE06 the level to the charge +2 lies well inside the valence band, and isn't listed.", "At the charge -2, HSE06 didn't hold a further electron at the defect.", "In HSE06 the charge +1 is stable over less than 0.15 eV, which is within the method's error."], "host_values": {"lattice_constants_Å": {"HSE06": [4.039], "r²SCAN+rVV10": [4.007], "rev-vdW-DF2": [4.049]}, "bonds_in_HSE06_Å": {"In–Se": [2.65], "In–In": [2.8]}, "band_gap_eV": {"HSE06": 2.27, "screened hybrid": 3.18, "r²SCAN+rVV10": 2.07, "rev-vdW-DF2": 1.46, "r²SCAN+rVV10 with spin–orbit coupling": 2.05, "G₀W₀ from r²SCAN, on HSE06's structure": 3.02}, "valence_band_from_the_vacuum_eV": {"HSE06": -6.43, "screened hybrid": -6.95, "r²SCAN+rVV10": -6.27, "rev-vdW-DF2": -6.16, "r²SCAN+rVV10 with spin–orbit coupling": -6.24}, "static_screening_length_in_r²SCAN+rVV10_Å": 40.1, "carriers_trapped_by_the_perfect_sheet": {"about": "In the same cells and methods, the sheet with no defect was searched for a pair of holes or of electrons that traps itself, from joined atoms and broken bonds, and in HSE06 for a single carrier, from a few distortions. A positive depth means that they are lower trapped than in the band, and a negative one that the state is metastable. No barrier to trapping was calculated, and none of this was checked against a measurement.", "states": [{"carriers": "a hole", "structure_in_HSE06": "No bond is made or broken. The largest moment is 0.09 μB, on Se.", "transition": "(+1/0)", "above_the_valence_band_eV": {"HSE06": -0.24, "screened hybrid": 0.2}}, {"carriers": "two holes", "structure_in_HSE06": "One In lies 1.09 Å outwards from a site of In, with 3 Se at 2.52 Å. One In lies 1.09 Å outwards from a site of In, with 3 Se at 2.52 Å. Those two sites are 2.80 Å apart, one above the other.", "transition": "(+2/0)", "above_the_valence_band_eV": {"HSE06": -0.41, "screened hybrid": -0.05, "r²SCAN+rVV10": -0.74}}]}, "formation_energy_eV_per_formula_unit": {"HSE06": -1.29, "r²SCAN+rVV10": -1.2, "rev-vdW-DF2": -0.89}}, "formation_energy_when_neutral_eV": {"from non-magnetic bcc V and solid In (I4/mmm)": {"HSE06": 0.09, "r²SCAN+rVV10": 0.79, "rev-vdW-DF2": 1.14}, "on the two limits": "They are lower bounds, since a guest's own compounds with the host's elements may form first, which can raise them by several eV.", "In-rich, with V from non-magnetic bcc V": {"HSE06": 0.09, "r²SCAN+rVV10": 0.79, "rev-vdW-DF2": 1.14}, "Se-rich, with V from non-magnetic bcc V": {"HSE06": -1.2, "r²SCAN+rVV10": -0.41, "rev-vdW-DF2": 0.26}}, "charge_with_the_Fermi_level_at_mid_gap": {"HSE06": "0", "screened hybrid": "0", "r²SCAN+rVV10": "0", "rev-vdW-DF2": "0"}, "charges_stable_within_the_gap": {"HSE06": [1, 0, -1], "screened hybrid": [1, 0, -1]}, "charge_transition_levels": [{"transition": "(+1/0)", "caution": "Some of these results are doubtful; see the notes after them.", "from_the_vacuum_eV": {"HSE06": -6.4, "screened hybrid": -6.48, "r²SCAN+rVV10": -6.26, "rev-vdW-DF2": -5.94, "r²SCAN+rVV10 with spin–orbit coupling": -6.25}, "above_the_valence_band_eV": {"HSE06": 0.04, "screened hybrid": 0.46, "r²SCAN+rVV10": 0.01, "rev-vdW-DF2": 0.22, "r²SCAN+rVV10 with spin–orbit coupling": -0.01}, "below_the_conduction_band_eV": {"HSE06": 2.23, "screened hybrid": 2.71, "r²SCAN+rVV10": 2.06, "rev-vdW-DF2": 1.24, "r²SCAN+rVV10 with spin–orbit coupling": 2.06}, "notes_on_the_results": {"caution": ["At the charge +1, r²SCAN+rVV10 has another shape or spin than HSE06, and rev-vdW-DF2 starts from that."]}}, {"transition": "(0/-1)", "from_the_vacuum_eV": {"HSE06": -4.57, "screened hybrid": -4.65, "r²SCAN+rVV10": -4.4, "rev-vdW-DF2": -4.41, "r²SCAN+rVV10 with spin–orbit coupling": -4.4}, "above_the_valence_band_eV": {"HSE06": 1.87, "screened hybrid": 2.29, "r²SCAN+rVV10": 1.87, "rev-vdW-DF2": 1.75, "r²SCAN+rVV10 with spin–orbit coupling": 1.84}, "below_the_conduction_band_eV": {"HSE06": 0.4, "screened hybrid": 0.88, "r²SCAN+rVV10": 0.2, "rev-vdW-DF2": -0.29, "r²SCAN+rVV10 with spin–orbit coupling": 0.21}}], "agreement_of_the_methods": "HSE06, r²SCAN+rVV10 and rev-vdW-DF2 agree on the sign of the formation energy from the elements, and span 1.05 eV, or 92% of the largest. HSE06, screened hybrid, r²SCAN+rVV10 and rev-vdW-DF2 agree on its charge at mid-gap. From the vacuum, the 4 functionals' (+1/0) levels span 0.54 eV, or 24% of HSE06's gap. From the vacuum, the 4 functionals' (0/-1) levels span 0.25 eV, or 11% of HSE06's gap.", "states": [{"charge": 1, "method": "HSE06", "net_spin_μB": 3, "structure": "One V lies 0.17 Å outwards from a site of In, with 3 Se at 2.44 Å and 1 In at 3.18 Å.", "largest_moments_μB": ["V 2.51", "In 0.22", "Se 0.08", "Se 0.08", "Se 0.08"], "Bader_charges_e": ["V +1.20"], "one_electron_levels_in_the_gap_eV": {"HSE06": ["1.72: up, empty, 41% on V, 36% on Se, 23% on In", "1.98 (×2): up, empty, 60% on V, 25% on Se, 16% on In", "1.07: down, empty, 42% on Se, 37% on In, 21% on V"], "r²SCAN+rVV10 with spin–orbit coupling": ["0.02: filled", "0.60: empty", "1.16: empty", "1.28: empty", "1.44: empty", "1.75 (×3): empty"]}, "charge_correction_eV": 0.68, "nearest_atoms": ["V 0.00 0.00 1.52", "Se 1.95 -1.12 2.45", "Se -1.95 -1.12 2.45", "Se 0.00 2.25 2.45", "In 0.00 0.00 -1.67", "In 2.00 -3.57 1.38", "In 2.09 3.52 1.38", "In -2.09 3.52 1.38", "In 4.10 0.05 1.38", "In -4.10 0.05 1.38", "In -2.01 -3.57 1.38"], "next_states_found": [{"higher_by_eV": {"HSE06": 0.15}, "net_spin_μB": 1, "structure": "One V lies 0.37 Å outwards from a site of In, with 3 Se at 2.31 and 2.37 (×2) Å and 1 In at 2.84 Å."}, {"higher_by_eV": {"HSE06": 0.26}, "net_spin_μB": 1, "structure": "One V lies 0.31 Å outwards and 0.05 Å sideways from a site of In, with 3 Se at 2.44 Å and 1 In at 2.83 Å. Its moments are opposed (a broken-symmetry state), so this isn't a true gap between multiplets."}]}, {"charge": 0, "method": "HSE06", "net_spin_μB": 2, "structure": "One V lies 0.31 Å outwards from a site of In, with 3 Se at 2.45 Å and 1 In at 2.83 Å.", "largest_moments_μB": ["V 2.10", "In -0.05"], "Bader_charges_e": ["V +1.28"], "one_electron_levels_in_the_gap_eV": {"HSE06": ["0.01 (×2): up, filled, 66% on Se, 33% on In", "2.20: up, empty, 45% on Se, 33% on In, 22% on V", "0.00 (×2): down, filled, 66% on Se, 34% on In"], "r²SCAN+rVV10 with spin–orbit coupling": ["0.18 (×2): filled", "1.71 (×2): empty", "1.90: empty"]}, "nearest_atoms": ["V 0.00 0.00 1.71", "Se 1.98 -1.14 2.59", "Se -1.98 -1.14 2.59", "Se 0.00 2.28 2.60", "In 0.00 0.00 -1.12", "In -2.04 3.49 1.36", "In 2.04 3.49 1.36", "In 2.00 -3.52 1.36", "In -2.00 -3.52 1.36", "In -4.05 0.03 1.36", "In 4.05 0.03 1.36"]}, {"charge": -1, "method": "HSE06", "net_spin_μB": 3, "structure": "One V lies 0.41 Å outwards and 0.15 Å sideways from a site of In, with 3 Se at 2.56 Å and 1 In at 2.84 Å.", "largest_moments_μB": ["V 2.74"], "Bader_charges_e": ["V +1.14"], "one_electron_levels_in_the_gap_eV": {"HSE06": ["0.04 (×2): up, filled, 59% on Se, 32% on In, 10% on V", "0.07: up, filled, 63% on Se, 32% on In, 5% on V", "0.23 (×2): up, filled, 46% on Se, 30% on V, 24% on In", "0.85: up, filled, 58% on V, 32% on Se, 10% on In", "0.01: down, filled, 64% on Se, 35% on In", "0.10 (×2): down, filled, 65% on Se, 34% on In", "0.34: down, filled, 52% on Se, 35% on In, 13% on V"], "r²SCAN+rVV10 with spin–orbit coupling": ["0.01: filled", "0.07 (×2): filled", "0.11 (×3): filled", "0.33: filled", "0.80 (×2): filled", "1.41: filled"]}, "charge_correction_eV": 0.68, "nearest_atoms": ["V 0.00 0.00 1.89", "In 0.13 0.08 -0.94", "Se -2.07 -1.18 2.82", "Se 0.17 2.43 2.69", "Se 2.19 -1.06 2.70", "In -1.91 -3.40 1.42", "In -3.91 0.06 1.42", "In -1.85 3.54 1.44", "In 2.14 -3.36 1.44", "In 2.14 3.55 1.41", "In 4.15 0.09 1.41"]}], "run_times": ["r²SCAN+rVV10 single point in our DFT code (36 atoms): 12 s on 4 vCPUs (AMD EPYC).", "r²SCAN+rVV10 rough relaxations of the search, up to eight in turn, in our DFT code, 19 runs (36 atoms): 48 to 1,562 s each on 4 vCPUs (AMD EPYC 9755).", "relaxations with a learned potential, and not DFT (36 atoms): 2 s on one shared H100.", "relaxations with the learned potential PET-MAD, and not DFT (36 atoms): 53 s on 16 vCPUs (Intel Xeon).", "r²SCAN+rVV10 single point in our DFT code, 6 runs (144 atoms): 79 to 353 s each on 16 vCPUs (AMD EPYC, AMD EPYC 9755, Intel Xeon 6975P-C).", "r²SCAN+rVV10 relaxation in our DFT code, 8 runs (144 atoms): 269 to 1,781 s each on 16 vCPUs (AMD EPYC 9755, Intel Xeon 6975P-C, Intel Xeon Platinum 8259CL).", "HSE06 single point in our DFT code (144 atoms): 15 s on one H200.", "HSE06 relaxation in our DFT code, 15 runs (144 atoms): 20 to 79 s each on one H100.", "r²SCAN+rVV10 relaxation in our DFT code, in which at least one calculation stopped for want of memory, 2 runs (144 atoms): 919 to 954 s each on 16 vCPUs (AMD EPYC 9755).", "r²SCAN+rVV10 relaxation in our DFT code, 2 runs (144 atoms): 29 to 31 s each on one H100.", "HSE06 search for a lower electronic state in our DFT code, 5 runs (144 atoms): 68 to 134 s each on one H100.", "r²SCAN+rVV10 search for a lower electronic state in our DFT code, in which at least one calculation stopped for want of memory (144 atoms): 513 s on 16 vCPUs (AMD EPYC 9755).", "r²SCAN+rVV10 search for a lower electronic state in our DFT code (144 atoms): 26 s on one H100.", "screened hybrid single point in our DFT code (144 atoms): 53 s on one H200.", "screened hybrid single point with a search for a lower electronic state in our DFT code, 4 runs (144 atoms): 202 to 361 s each on one H100.", "rev-vdW-DF2 single point in our DFT code (144 atoms): 48 s on 16 vCPUs (AMD EPYC).", "rev-vdW-DF2 relaxation with a search for a lower electronic state in our DFT code, 4 runs (144 atoms): 183 to 929 s each on 16 vCPUs (Intel Xeon 6975P-C, Intel Xeon Platinum 8259CL).", "r²SCAN+rVV10 spin–orbit single point in our DFT code (144 atoms): 18 s on one H200.", "r²SCAN+rVV10 spin–orbit single point with a search for a lower electronic state in our DFT code, 4 runs (144 atoms): 32 to 82 s each on one H100.", "r²SCAN+rVV10 search for a lower electronic state in our DFT code, 3 runs (144 atoms): 946 to 1,476 s each on 16 vCPUs (AMD EPYC 9755, Intel Xeon 6975P-C)."]}